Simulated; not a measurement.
{"formula": "Sc2MgCoC", "space_group": "P4/mmm", "property": "Bader charges", "method": {"name": "r²SCAN, with Bader's analysis of the density", "program": "our DFT code", "known_error": "In our tests on over 100 crystals, our DFT code's and VASP's mean charges of an element differed by 0.01 e in the median, and by about 0.3 e at most, in perchlorates, where our DFT code's match a calculation with all the electrons."}, "notes": ["A Bader charge is not an oxidation state: in a salt it's usually smaller, and in an alloy it also counts how the atoms share the space.", "Our own script averages the atoms' charges, and gives any maximum of the density on a bond between two like atoms of a non-metal or metalloid to those atoms.", "Electrons between the atoms, as in an electride, count as an atom's unless the density has a maximum there.", "The remaining notes are on the crystal's structure and ground state.", "r²SCAN puts the magnetic metals Cr, Fe and Co too low in energy beside many of their compounds, so one that has been made can seem unstable, most of all where that element is among its competing phases.", "r²SCAN can give a metal moments that are too large, or that the real one lacks, and can choose the wrong order."], "values": {"mean_charges_e": {"Sc": 1.39, "Mg": 0.87, "Co": -1.04, "C": -1.77}, "mean_basin_volumes_Å3": {"Sc": 12.6, "Mg": 11.2, "Co": 23.1, "C": 13.8}, "electrons_outside_the_atoms_per_formula_unit": 0.83}, "structure": {"cell": {"a": 4.658, "c": 3.67}, "sites": [["Sc", "2e", 0, 0.5, 0.5], ["Mg", "1a", 0, 0, 0], ["Co", "1c", 0.5, 0.5, 0], ["C", "1d", 0.5, 0.5, 0.5]], "relaxed_in": "r²SCAN", "starting_structure": "a calculated one from the Alexandria database"}, "ground_state": {"method": "r²SCAN", "program": "our DFT code", "energy_above_hull_meV_per_atom": 127, "magnetic_order": "antiferromagnetic"}, "notes_on_the_results": {"notes": ["The density has maxima away from the nuclei, whose 0.83 electrons per formula unit belong to no atom.", "The basins leave out 8% of the cell, where the density is under 0.001 electrons per bohr³ or belongs to no atom."]}, "run_times": {"this_property": ["Our DFT code, r²SCAN single point with Bader charges (10 atoms, 576 k-points, spin-polarised): 21 s on 16 vCPUs (AMD EPYC)."]}}